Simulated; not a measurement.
{"formula": "Hf2Pt3Au3", "space_group": "R32", "property": "electric field gradients and quadrupole couplings", "method": {"name": "r²SCAN", "program": "dft", "known_error": "These runs use's own PAW data, which differ from the ground state's."}, "notes": ["The gradients are for atoms at rest. Vzz is the tensor's principal value of largest size. A coupling is the size of eQVzz/h, for the isotope's tabulated quadrupole moment Q (Stone, IAEA, INDC(NDS)-0833, 2021).", "Spin–orbit coupling is left out, which can move the gradients at and beside Hf, Pt and Au. In our tests it moved some heavy elements' by next to nothing, and Bi's in Bi₂Se₃ by over half.", "We haven't compared a gradient at Pt with measurement, so the known error doesn't cover it."], "caution": "Some of these results are doubtful; see the notes after them.", "values": {"sites": {"Hf": {"Vzz_1e21_V_per_m2": 10.1, "asymmetry": 0.0, "isotope": "177Hf", "quadrupole_coupling_size_MHz": 826, "highest_NQR_line_MHz": 177}, "Pt": {"Vzz_1e21_V_per_m2": -23.9, "asymmetry": 0.4}, "Au": {"Vzz_1e21_V_per_m2": -26.2, "asymmetry": 0.73, "Vzz_axis": "towards a neighbouring Pt", "isotope": "197Au", "quadrupole_coupling_size_MHz": 346, "highest_NQR_line_MHz": 188}}}, "structure": {"cell": {"a": 7.65, "c": 8.261}, "sites": [["Hf", "6c", 0, 0, 0.2198], ["Pt", "9d", 0.2923, 0, 0], ["Au", "9e", 0.7474, 0, 0.5]], "relaxed_in": "r²SCAN", "starting_structure": "a calculated one from the Alexandria database"}, "ground_state": {"method": "r²SCAN", "program": "dft", "energy_above_hull_meV_per_atom": 79, "magnetic_order": "none"}, "notes_on_the_results": {"notes": ["By Löwdin's projections in the DFT code, Au's d orbitals hold 9.61 electrons, and dxy + dx²−y² − (dxz + dyz)/2 − dz² is +0.05, with z along the axis of Vzz. These counts move charge from anions to cations, so they compare only between sites with like neighbours, and to about 0.03 electron. A positive imbalance makes Vzz more positive, but uneven p orbitals, which aren't counted, often outweigh it.", "The gradient at Pt is what is left of large parts that cancel.", "The gradient at Au is less sure than the known error says. Those of linear gold(I) were 11 to 38% too small, and those of square-planar gold(III) up to 1.9 mm/s off, most of all where the measured one is near zero.", "At Hf and Pt, a coarser mesh of k-points may change the gradient by up to a quarter, or by 0.04 × 10²¹ V/m² where it is small."]}, "run_times": {"this_property": ["r²SCAN single point with electric field gradients (8 atoms, 3,456 k-points): 3.4 min on 4 vCPUs (Intel Xeon).", "r²SCAN single point with electric field gradients on a coarser k-mesh as a check (8 atoms, 1,458 k-points): 3.2 min on 4 vCPUs (Intel Xeon).", "r²SCAN single point (8 atoms, 686 k-points): 90 s on 4 vCPUs (Intel Xeon).", "Together these used 32 vCPU-minutes."]}}